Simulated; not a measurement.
{"formula": "LaMnSbO6", "space_group": "P312", "property": "Raman spectrum", "method": {"name": "harmonic modes at Γ, from force constants by displacements in r²SCAN+U, and Born charges and Raman tensors by perturbation theory in PBEsol, with Placzek's formula for a powder's areas at 532 nm and 300 K, off resonance", "program": "The DFT code, with our own scripts for the modes, their symmetries and their areas", "known_error": "In our tests on 11 magnets with a gap, ten of them with a U, half of 62 measured Raman lines were met within 1.2%, and nine in ten within 3.8%."}, "notes": ["Strongest means of largest area. Widths aren't calculated, and a narrow line may stand taller.", "At third order the DFT code takes a magnet only in a GGA without a U, whose gap is usually far too narrow, and the response may then be several times too large. So the lines' areas, the permittivity and any longitudinal frequency are unsettled, and nothing that rests on them counts as a value.", "Only a few kinds of bond are examined in naming a mode's motion, so it may also stretch others.", "The magnetic order has less symmetry than the atoms, and the modes are averaged over its domains, so any splitting that it causes is left out.", "Scattering by magnons is left out.", "The values leave out spin–orbit coupling.", "The remaining notes are on the crystal's structure and ground state.", "In our tests on oxides, the gap in r²SCAN with a U missed measured ones by 0.5 eV on average, and was about as often too wide as too narrow.", "r²SCAN+U can choose the wrong magnetic order, or give one to a crystal that really has none."], "caution": "Some of these results are doubtful; see the notes after them.", "structure": {"cell": {"a": 5.13, "c": 5.225}, "sites": [["La", "1a", 0, 0, 0], ["Mn", "1d", "1/3", "2/3", 0.5], ["Sb", "1f", "2/3", "1/3", 0.5], ["O", "6l", 0.0107, 0.379, 0.2926]], "relaxed_in": "r²SCAN+U (U = 1.7 eV on Mn)", "starting_structure": "a calculated one, made by putting other elements into a structure from the Materials Project or the Crystallography Open Database and relaxing it with the learned potential PET-OMat"}, "values": {"lines_allowed_by_symmetry": 11, "strongest_line_cm-1": null, "strongest_line_percent_of_area": null, "strongest_line_efficiency_1e-9_per_cm_per_sr": null, "total_efficiency_1e-9_per_cm_per_sr": null, "lines": [{"frequency_cm-1": 120, "symmetry": "E", "area_percent_of_strongest": null, "kinetic_energy_and_motion": "La 66%"}, {"frequency_cm-1": 230, "symmetry": "E", "area_percent_of_strongest": null, "kinetic_energy_and_motion": "O 94%"}, {"frequency_cm-1": 311, "symmetry": "E", "area_percent_of_strongest": null, "kinetic_energy_and_motion": "O 75%, Sb 25%"}, {"frequency_cm-1": 336, "symmetry": "A1", "area_percent_of_strongest": null, "kinetic_energy_and_motion": "O 100%"}, {"frequency_cm-1": 377, "symmetry": "E", "area_percent_of_strongest": null, "kinetic_energy_and_motion": "Mn 44%, O 35%, Sb 20%"}, {"frequency_cm-1": 466, "symmetry": "E", "area_percent_of_strongest": null, "kinetic_energy_and_motion": "O 73%, Mn 26%; stretches Mn–O"}, {"frequency_cm-1": 507, "symmetry": "E", "area_percent_of_strongest": null, "kinetic_energy_and_motion": "O 97%; stretches Mn–O"}, {"frequency_cm-1": 531, "symmetry": "E", "area_percent_of_strongest": null, "kinetic_energy_and_motion": "O 94%; stretches Sb–O"}, {"frequency_cm-1": 626, "symmetry": "A1", "area_percent_of_strongest": null, "kinetic_energy_and_motion": "O 100%; stretches Mn–O"}, {"frequency_cm-1": 653, "symmetry": "E", "area_percent_of_strongest": null, "kinetic_energy_and_motion": "O 95%; stretches Sb–O"}, {"frequency_cm-1": 691, "symmetry": "A1", "area_percent_of_strongest": null, "kinetic_energy_and_motion": "O 100%; stretches Sb–O"}], "optical_modes_by_where_symmetry_allows_them": {"Raman": "3A1", "infrared": "5A2", "Raman and infrared": "8E"}, "mean_electronic_permittivity_in_PBEsol": null}, "ground_state": {"method": "r²SCAN+U", "program": "dft", "energy_above_hull_meV_per_atom": 0, "magnetic_order": "antiferromagnetic"}, "notes_on_the_results": {"notes": ["By the unsettled areas, the line of largest area, at 691 cm⁻¹ and of symmetry A1, has an efficiency of 441 × 10⁻⁹ per cm and steradian, and 45% of the area of all the transverse lines. Together, they have 980 × 10⁻⁹ per cm and steradian.", "In the vibration at 691 cm⁻¹, with the largest move of an atom taken as 0.1 Å, the first-order changes of length include +0.04 Å for Mn–O (1.91 Å long), +0.09 Å for Sb–O (1.98 Å long) and −0.09 Å for La–O (2.45 Å long).", "With a least direct gap of only 2.04 eV in PBEsol, the Raman strengths are rough, and in our test a gap of 1.2 eV gave ZnO the wrong strongest line. They grow fast as a gap narrows, so any error in the gap shows in them, and a laser of 2.33 eV that is near the real gap, or above it, gives other strengths, by resonance.", "Polar modes are given at their transverse frequencies, with only the Raman area that is scattered within about 15 cm⁻¹ of those. Their longitudinal and oblique waves scatter at other frequencies, up to 700 cm⁻¹, and are left out of the lines, the total and the shares.", "A separate calculation of its harmonic spectrum, by frozen waves, found no imaginary mode at its own wavevectors."]}, "run_times": {"this_property": ["r²SCAN+U finite-difference Γ-point phonons with their ground state (18 atoms, 45 k-points, spin-polarised): 4.1 min on 16 vCPUs (AMD EPYC).", "PBEsol single point, 2 runs (18 atoms, 45 k-points, spin-polarised): 19 to 20 s each on 4 vCPUs (Intel Xeon).", "PBEsol single point (18 atoms, 192 k-points, spin-polarised): 11 s on 16 vCPUs (Intel Xeon).", "PBEsol DFPT Raman tensors and χ⁽²⁾ with their ground state (18 atoms, 45 k-points, 96-point k-mesh for the field's response in a reduced basis, spin-polarised): 18 min on 16 vCPUs (AMD EPYC).", "PBEsol DFPT permittivity and Born charges with their ground state (18 atoms, 45 k-points, further k-points of its own for the field's response, spin-polarised): 47 s on 16 vCPUs (Intel Xeon).", "PBEsol single point with band energies, 2 runs (18 atoms, 192 k-points, spin-polarised): 12 s (bands at 80 k-points) and 24 s (bands at 25 k-points) on 16 vCPUs.", "Together these used 6.5 vCPU-hours."]}}